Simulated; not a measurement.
{"formula": "ScRhIrSn", "space_group": "I-4m2", "property": "electric field gradients and quadrupole couplings", "method": {"name": "r²SCAN", "program": "dft", "known_error": "These runs use's own PAW data, which differ from the ground state's."}, "notes": ["The gradients are for atoms at rest. Vzz is the tensor's principal value of largest size. A coupling is the size of eQVzz/h, for the isotope's tabulated quadrupole moment Q (Stone, IAEA, INDC(NDS)-0833, 2021).", "Spin–orbit coupling is left out, which can move the gradients at and beside Ir and Sn. In our tests it moved some heavy elements' by next to nothing, and Bi's in Bi₂Se₃ by over half."], "caution": "Some of these results are doubtful; see the notes after them.", "values": {"sites": {"Sc": {"Vzz_1e21_V_per_m2": -0.88, "asymmetry": 0.0, "isotope": "45Sc", "quadrupole_coupling_size_MHz": 4.66, "highest_NQR_line_MHz": 0.999}, "Rh": {"Vzz_1e21_V_per_m2": 1.14, "asymmetry": 0.0}, "Ir": {"Vzz_1e21_V_per_m2": 8.03, "asymmetry": 0.0, "Vzz_axis": "along c", "isotope": "191Ir", "quadrupole_coupling_size_MHz": 158, "highest_NQR_line_MHz": 79.2}, "Sn": {"Vzz_1e21_V_per_m2": 0.86, "asymmetry": 0.0}}}, "structure": {"cell": {"a": 4.312, "c": 7.086}, "sites": [["Sc", "2a", 0, 0, 0], ["Rh", "2c", 0, 0.5, 0.25], ["Ir", "2d", 0, 0.5, 0.75], ["Sn", "2b", 0, 0, 0.5]], "relaxed_in": "r²SCAN", "starting_structure": "a calculated one from the Alexandria database"}, "ground_state": {"method": "r²SCAN", "program": "dft", "energy_above_hull_meV_per_atom": 0, "magnetic_order": "none"}, "notes_on_the_results": {"notes": ["By Löwdin's projections in the DFT code, Ir's d orbitals hold 8.20 electrons, and dxy + dx²−y² − (dxz + dyz)/2 − dz² is −0.06, with z along the axis of Vzz. These counts move charge from anions to cations, so they compare only between sites with like neighbours, and to about 0.03 electron. A positive imbalance makes Vzz more positive, but uneven p orbitals, which aren't counted, often outweigh it.", "The gradient at Ir is less sure than the known error says.", "At Sc, Rh and Sn, a coarser mesh of k-points may change the gradient by up to a quarter, or by 0.04 × 10²¹ V/m² where it is small."]}, "run_times": {"this_property": ["r²SCAN single point with electric field gradients (4 atoms, 16,000 k-points): 47 s on 4 vCPUs (AMD EPYC).", "r²SCAN single point with electric field gradients on a coarser k-mesh as a check (4 atoms, 19×19×19 k-mesh): 86 s on 4 vCPUs (Intel Xeon).", "r²SCAN single point (4 atoms, 3,456 k-points): 29 s on 4 vCPUs (AMD EPYC).", "Together these used 11 vCPU-minutes."]}}